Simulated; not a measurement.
{"material": "Cr(110) on ZnAl₂O₄(001) (spinel structure)", "family": "metal films on oxides and halides", "design": {"metal": "Cr(110)", "substrate": "ZnAl2O4(001)"}, "interface": "Cr(110) on ZnAl₂O₄(001) (spinel structure)", "metal_structure": "bcc", "model": "A clean film on a clean face, at 0 K. It is strained to a common cell with at least six of its atoms to a layer, and never to a smaller one or a multiple of that, even where the two lattices match, so it usually meets the face at many different sites. The work of adhesion is the work to part them, or twice the metal's surface energy if that is less. The contact angle follows from it by the Young–Dupré equation.", "method": "r²SCAN+rVV10 with PAW at 450 eV, in our DFT code. The learned potential PET-MAD searched for the face's reconstruction and the film's placing, and DFT relaxed the lowest that it found, with the ceramic's lower half held and the film's outer layers rigid. There is no dipole correction. Each material's crystal and surface energy, and an insulator's band edges, were calculated once beforehand, and aren't among this design's timed runs.", "check_against_measurements": {"summary": "The work of adhesion was compared with published wetting, mostly read at second hand (Harding 1970, Ogino 1973, Li 1992, Gladkikh 2015, and others). Nearly all is of liquid drops, whose works were divided by 0.78, the median ratio of the liquids' measured tensions to the calculated surface energies. On 46 pairs, changes were 0.73 J/m² off, against 0.84 for predicting none, but changes of substrate alone were no better than predicting none, and Fe, Co and Ni on silica came out about 1 J/m² too low. So the least change is supported only for a change of metal. A single contact angle, fitted to all pairs, does better, at 0.60. Pairs that reacted in the laboratory were left out, though some are allowed here, such as Ti on MgO. The angle was not scored, and the height and the barrier are unchecked. Three pairs that were found later, on Y₂O₃ and BaTiO₃, were missed by 0.4 to 0.6 J/m², and leave those figures nearly as they are. Only 16 of the listed crystals were compared, so the rest are unchecked, as are films of Sb, Bi and compounds.", "properties": {"work of adhesion": {"bar": "missed, with an error in a change of 0.73 J/m² where at most 0.45 was allowed, and 73% of signs right where 80% were needed", "least_change_taken_as_resolved": "0.8 J/m²"}}, "failed": {"a work of adhesion's change between two substrates": "an error in a change of 0.68 J/m², against a bar of 0.45 and 0.60 for predicting no change"}}, "known_limit": "The work to part is the strained film's, while the metal's surface energy is the unstrained one. The contact angle, the cap on the work of adhesion and any interface energy therefore mix the two, and may be biased where the strain changes the film's area by over 5%, as it does in this cell. The size of that bias wasn't calculated.", "warnings": ["This face is polar, so half of its outermost plane was moved to the slab's other side. A real one may be compensated otherwise.", "To fit the cell, the film is strained by over 7% in one direction, far more than a thick film would hold. The work to part is that strained film's, while the metal's surface energy, which sets the contact angle and caps the work of adhesion, is the unstrained one.", "This method makes chromium far too magnetic, with 2.4 to 2.8 μB inside test films and a lattice constant of 2.945 Å in our DFT code, and 2.7 μB and 2.950 Å for the crystal in VASP, against a measured 0.62 μB and 2.884 Å (as quoted by Harris-Lee et al. 2021, arXiv:2103.02532). Held nonmagnetic, in cells of other strains, its surface energy was a quarter higher, and its work to part about 0.1 J/m² higher on three oxides and 1.0 higher on one nitride. So its values needn't be real chromium's.", "The pair was screened for reactions by a potential with no spin, which can miss this metal's."], "work_of_adhesion_J_per_m2": 1.54, "work_to_part_J_per_m2": 1.54, "work_to_part_before_sides_relax_J_per_m2": 2.6, "work_to_part_by_PET_MAD_J_per_m2": 1.96, "given_back_as_sides_relax_J_per_m2": {"film": 0.49, "ceramic": 0.57}, "contact_angle_degrees": 121, "metal_surface_energy_J_per_m2": 3.13, "ceramic_surface_energy_mean_of_both_faces_J_per_m2": 1.85, "first_layer_above_highest_ceramic_atom_angstrom": 1.52, "first_layer_to_nearest_ceramic_atom": {"Cr–Zn": {"least_angstrom": 2.41, "mean_angstrom": 3.18, "film_atoms": 20, "film_atoms_near_the_least": 7, "near_means_within_angstrom": 0.35}, "Cr–O": {"least_angstrom": 2.07, "mean_angstrom": 2.47, "film_atoms": 20, "film_atoms_near_the_least": 14, "near_means_within_angstrom": 0.35}, "Cr–Al": {"least_angstrom": 2.75, "mean_angstrom": 3.01, "film_atoms": 20, "film_atoms_near_the_least": 18, "near_means_within_angstrom": 0.35}}, "in_the_top_angstrom_of_a_cell_of_the_bare_face": "8 O, 2 Zn and 4 Al", "area_angstrom2": 130.0, "film_principal_strains": [0.095, -0.0322], "angle_as_laid_between_film_shortest_in_plane_bond_and_face_shortest_repeat_degrees": 38.7, "k_mesh": [3, 2, 1], "electron_barrier_with_HSE06_edges_eV": 1.8, "ceramic_HSE06_gap_on_its_mesh_eV": 6.05, "barrier_range_over_the_middle_atoms_eV": 1.11, "barrier_definition": "The bulk's HSE06 conduction edge, lined up on the electrostatic potential at the slab's middle atoms, less the slab's r²SCAN+rVV10 Fermi level. The range is the span of those atoms' line-ups. That span is between single sites of a thin, relaxed slab, and isn't the mean's error. In 173 test designs the innermost atoms alone moved the mean by at most about 0.25 eV.", "bulk_HSE06_and_r2SCAN_edges_seconds_on_16_CPUs": 11, "structure_relaxed_by_PET_MAD": {"cell_angstrom": [[5.701, 5.701, 0.0], [-11.401, 11.401, 0.0], [0.0, 0.0, 25.359]], "elements": ["Zn", "Zn", "O", "O", "O", "O", "O", "O", "O", "O", "Al", "Al", "Al", "Al", "Al", "Al", "Al", "Al", "O", "O", "O", "O", "O", "O", "O", "O", "Zn", "Zn", "Zn", "Zn", "O", "O", "O", "O", "O", "O", "O", "O", "Al", "Al", "Al", "Al", "Al", "Al", "Al", "Al", "O", "O", "O", "O", "O", "O", "O", "O", "Zn", "Zn", "Zn", "Zn", "O", "O", "O", "O", "O", "O", "O", "O", "Al", "Al", "Al", "Al", "Al", "Al", "Al", "Al", "O", "O", "O", "O", "O", "O", "O", "O", "Zn", "Zn", "Zn", "Zn", "O", "O", "O", "O", "O", "O", "O", "O", "Al", "Al", "Al", "Al", "Al", "Al", "Al", "Al", "O", "O", "O", "O", "O", "O", "O", "O", "Zn", "Zn", "Cr", "Cr", "Cr", "Cr", "Cr", "Cr", "Cr", "Cr", "Cr", "Cr", "Cr", "Cr", "Cr", "Cr", "Cr", "Cr", "Cr", "Cr", "Cr", "Cr", "Cr", "Cr", "Cr", "Cr", "Cr", "Cr", "Cr", "Cr", "Cr", "Cr", "Cr", "Cr", "Cr", "Cr", "Cr", "Cr", "Cr", "Cr", "Cr", "Cr", "Cr", "Cr", "Cr", "Cr", "Cr", "Cr", "Cr", "Cr", "Cr", "Cr", "Cr", "Cr", "Cr", "Cr", "Cr", "Cr", "Cr", "Cr", "Cr", "Cr", "Cr", "Cr", "Cr", "Cr", "Cr", "Cr", "Cr", "Cr", "Cr", "Cr", "Cr", "Cr", "Cr", "Cr", "Cr", "Cr", "Cr", "Cr", "Cr", "Cr"], "positions_angstrom": [[-1.383, 1.423, 5.756], [-7.084, 7.123, 5.756], [-0.003, 11.272, 5.501], [-5.703, 16.973, 5.501], [0.003, 5.433, 5.569], [-5.698, 11.134, 5.569], [-0.006, 8.817, 5.57], [-5.706, 14.518, 5.57], [0.001, 2.979, 5.5], [-5.7, 8.68, 5.5], [-7.091, 15.646, 5.832], [-1.391, 9.946, 5.832], [-1.383, 4.301, 5.815], [-7.084, 10.002, 5.815], [1.389, 4.306, 5.831], [-4.312, 10.006, 5.831], [1.381, 9.949, 5.815], [-4.32, 15.65, 5.815], [2.937, 5.52, 5.778], [-2.764, 11.221, 5.778], [-2.939, 5.522, 5.758], [-8.64, 11.222, 5.758], [2.761, 3.028, 5.777], [-2.939, 8.729, 5.777], [-2.764, 3.028, 5.759], [-8.465, 8.729, 5.759], [1.392, 1.43, 5.75], [-4.309, 7.131, 5.75], [-0.0, 7.126, 6.504], [-5.701, 12.826, 6.504], [1.598, 4.288, 7.665], [-4.103, 9.989, 7.665], [-4.108, 4.261, 7.643], [-9.809, 9.962, 7.643], [4.101, 4.26, 7.666], [-1.6, 9.961, 7.666], [-1.594, 4.288, 7.643], [-7.295, 9.989, 7.643], [-8.533, 14.25, 7.783], [-2.833, 8.549, 7.783], [2.829, 8.551, 7.751], [-2.872, 14.252, 7.751], [2.831, 5.701, 7.784], [-2.869, 11.402, 7.784], [-2.83, 5.699, 7.75], [-8.531, 11.4, 7.75], [-1.552, 7.122, 7.805], [-7.253, 12.823, 7.805], [4.068, 7.128, 7.784], [-1.633, 12.829, 7.784], [-4.069, 7.121, 7.783], [-9.77, 12.822, 7.783], [1.55, 7.128, 7.806], [-4.15, 12.828, 7.806], [-0.0, 9.976, 8.729], [-5.701, 15.677, 8.729], [-0.0, 4.276, 8.729], [-5.701, 9.976, 8.729], [-2.845, 8.352, 9.659], [-8.548, 14.098, 9.666], [2.835, 8.388, 9.642], [-2.843, 14.112, 9.64], [-2.842, 5.833, 9.629], [-8.557, 11.558, 9.648], [2.832, 5.865, 9.667], [-2.83, 11.611, 9.684], [-10.005, 12.823, 9.672], [-4.236, 7.146, 9.649], [1.419, 7.135, 9.721], [-4.268, 12.847, 9.72], [-1.448, 7.156, 9.685], [-7.106, 12.826, 9.702], [-1.448, 1.427, 9.719], [-7.101, 7.124, 9.643], [-0.029, 2.691, 9.822], [-5.714, 8.355, 9.825], [0.023, 8.39, 9.849], [-5.686, 14.103, 9.924], [-0.028, 0.155, 9.883], [-5.654, 5.873, 9.829], [-0.01, 5.889, 9.854], [-5.695, 11.564, 9.826], [2.82, 4.296, 10.828], [-2.808, 11.105, 11.623], [-2.874, 4.272, 10.754], [-8.548, 9.966, 10.791], [-1.304, 7.164, 11.672], [-6.941, 12.761, 11.623], [-1.296, 1.49, 11.693], [-6.93, 7.017, 11.705], [1.239, 1.471, 11.592], [-4.392, 7.134, 11.686], [1.226, 7.169, 11.752], [-4.381, 12.713, 11.691], [-5.715, 17.131, 11.795], [0.08, 11.376, 11.682], [-0.041, 5.747, 11.701], [-5.689, 11.298, 11.677], [0.022, 8.582, 11.691], [-5.706, 14.218, 11.842], [-0.05, 2.926, 11.684], [-5.69, 8.503, 11.681], [1.162, 4.346, 11.88], [-4.434, 9.909, 11.765], [1.255, 9.989, 11.892], [-4.447, 15.634, 11.941], [-1.199, 9.958, 11.832], [-6.974, 15.721, 11.958], [-1.287, 4.32, 11.845], [-6.904, 9.881, 11.858], [-2.814, 8.3, 12.402], [2.829, 1.438, 12.693], [-5.157, 19.283, 14.192], [-1.928, 22.081, 13.814], [-7.209, 21.66, 13.837], [-4.669, 24.436, 13.853], [-10.195, 24.175, 13.928], [-6.862, 26.972, 13.924], [-12.278, 26.606, 13.949], [-9.653, 29.363, 13.843], [-14.522, 28.506, 14.685], [-11.432, 31.475, 14.647], [-2.702, 19.792, 14.81], [-5.682, 16.945, 14.604], [-4.897, 21.824, 13.952], [-7.46, 18.755, 13.703], [-6.91, 24.022, 13.928], [-10.305, 21.53, 13.918], [-9.982, 27.065, 13.849], [-12.437, 23.932, 13.842], [-12.023, 29.137, 14.176], [-15.171, 26.543, 13.779], [-4.097, 21.197, 15.93], [-7.008, 18.3, 15.9], [-6.186, 23.242, 15.827], [-9.136, 20.483, 15.689], [-8.416, 25.47, 15.723], [-11.27, 22.632, 15.845], [-10.666, 27.747, 15.865], [-13.392, 24.757, 15.753], [-12.852, 29.912, 16.105], [-15.757, 27.092, 16.124], [-4.277, 18.488, 16.105], [-1.43, 21.327, 16.079], [-6.562, 20.718, 15.822], [-3.713, 23.63, 15.763], [-8.779, 22.993, 15.742], [-5.891, 25.771, 15.806], [-10.934, 25.162, 15.788], [-8.034, 27.962, 15.734], [-13.071, 27.21, 15.927], [-10.124, 30.121, 15.905], [-5.297, 19.502, 17.776], [-2.447, 22.352, 17.776], [-7.578, 21.782, 17.776], [-4.727, 24.632, 17.776], [-9.858, 24.062, 17.776], [-7.008, 26.912, 17.776], [-12.138, 26.342, 17.776], [-9.288, 29.193, 17.776], [-14.418, 28.623, 17.776], [-11.568, 31.473, 17.776], [-2.732, 19.786, 17.776], [-5.582, 16.936, 17.776], [-5.012, 22.067, 17.776], [-7.862, 19.216, 17.776], [-7.292, 24.347, 17.776], [-10.143, 21.497, 17.776], [-9.573, 26.627, 17.776], [-12.423, 23.777, 17.776], [-11.853, 28.908, 17.776], [-14.703, 26.057, 17.776], [-3.872, 20.927, 19.859], [-6.722, 18.076, 19.859], [-6.152, 23.207, 19.859], [-9.003, 20.357, 19.859], [-8.433, 25.487, 19.859], [-11.283, 22.637, 19.859], [-10.713, 27.768, 19.859], [-13.563, 24.917, 19.859], [-12.993, 30.048, 19.859], [-15.844, 27.197, 19.859], [-4.157, 18.361, 19.859], [-1.307, 21.212, 19.859], [-6.437, 20.642, 19.859], [-3.587, 23.492, 19.859], [-8.718, 22.922, 19.859], [-5.867, 25.772, 19.859], [-10.998, 25.202, 19.859], [-8.148, 28.052, 19.859], [-13.278, 27.482, 19.859], [-10.428, 30.333, 19.859]]}, "structure_relaxed_by_DFT": {"cell_angstrom": [[5.701, 5.701, 0.0], [-11.401, 11.401, 0.0], [0.0, 0.0, 25.359]], "elements": ["Zn", "Zn", "O", "O", "O", "O", "O", "O", "O", "O", "Al", "Al", "Al", "Al", "Al", "Al", "Al", "Al", "O", "O", "O", "O", "O", "O", "O", "O", "Zn", "Zn", "Zn", "Zn", "O", "O", "O", "O", "O", "O", "O", "O", "Al", "Al", "Al", "Al", "Al", "Al", "Al", "Al", "O", "O", "O", "O", "O", "O", "O", "O", "Zn", "Zn", "Zn", "Zn", "O", "O", "O", "O", "O", "O", "O", "O", "Al", "Al", "Al", "Al", "Al", "Al", "Al", "Al", "O", "O", "O", "O", "O", "O", "O", "O", "Zn", "Zn", "Zn", "Zn", "O", "O", "O", "O", "O", "O", "O", "O", "Al", "Al", "Al", "Al", "Al", "Al", "Al", "Al", "O", "O", "O", "O", "O", "O", "O", "O", "Zn", "Zn", "Cr", "Cr", "Cr", "Cr", "Cr", "Cr", "Cr", "Cr", "Cr", "Cr", "Cr", "Cr", "Cr", "Cr", "Cr", "Cr", "Cr", "Cr", "Cr", "Cr", "Cr", "Cr", "Cr", "Cr", "Cr", "Cr", "Cr", "Cr", "Cr", "Cr", "Cr", "Cr", "Cr", "Cr", "Cr", "Cr", "Cr", "Cr", "Cr", "Cr", "Cr", "Cr", "Cr", "Cr", "Cr", "Cr", "Cr", "Cr", "Cr", "Cr", "Cr", "Cr", "Cr", "Cr", "Cr", "Cr", "Cr", "Cr", "Cr", "Cr", "Cr", "Cr", "Cr", "Cr", "Cr", "Cr", "Cr", "Cr", "Cr", "Cr", "Cr", "Cr", "Cr", "Cr", "Cr", "Cr", "Cr", "Cr", "Cr", "Cr"], "positions_angstrom": [[-1.383, 1.423, 5.756], [-7.084, 7.123, 5.756], [-0.003, 11.272, 5.501], [-5.703, 16.973, 5.501], [0.003, 5.433, 5.569], [-5.698, 11.134, 5.569], [-0.006, 8.817, 5.57], [-5.706, 14.518, 5.57], [0.001, 2.979, 5.5], [-5.7, 8.68, 5.5], [-7.091, 15.646, 5.832], [-1.391, 9.946, 5.832], [-1.383, 4.301, 5.815], [-7.084, 10.002, 5.815], [1.389, 4.306, 5.831], [-4.312, 10.006, 5.831], [1.381, 9.949, 5.815], [-4.32, 15.65, 5.815], [2.937, 5.52, 5.778], [-2.764, 11.221, 5.778], [-2.939, 5.522, 5.758], [-8.64, 11.222, 5.758], [2.761, 3.028, 5.777], [-2.939, 8.729, 5.777], [-2.764, 3.028, 5.759], [-8.465, 8.729, 5.759], [1.392, 1.43, 5.75], [-4.309, 7.131, 5.75], [-0.0, 7.126, 6.504], [-5.701, 12.826, 6.504], [1.598, 4.288, 7.665], [-4.103, 9.989, 7.665], [-4.108, 4.261, 7.643], [-9.809, 9.962, 7.643], [4.101, 4.26, 7.666], [-1.6, 9.961, 7.666], [-1.594, 4.288, 7.643], [-7.295, 9.989, 7.643], [-8.533, 14.25, 7.783], [-2.833, 8.549, 7.783], [2.829, 8.551, 7.751], [-2.872, 14.252, 7.751], [2.831, 5.701, 7.784], [-2.869, 11.402, 7.784], [-2.83, 5.699, 7.75], [-8.531, 11.4, 7.75], [-1.552, 7.122, 7.805], [-7.253, 12.823, 7.805], [4.068, 7.128, 7.784], [-1.633, 12.829, 7.784], [-4.069, 7.121, 7.783], [-9.77, 12.822, 7.783], [1.55, 7.128, 7.806], [-4.15, 12.828, 7.806], [0.0, 9.976, 8.729], [-5.701, 15.677, 8.729], [0.0, 4.276, 8.729], [-5.701, 9.976, 8.729], [-2.849, 8.348, 9.676], [-8.553, 14.102, 9.641], [2.828, 8.389, 9.634], [-2.834, 14.105, 9.636], [-2.844, 5.834, 9.622], [-8.554, 11.551, 9.626], [2.822, 5.863, 9.659], [-2.827, 11.601, 9.688], [-10.017, 12.822, 9.655], [-4.248, 7.133, 9.648], [1.421, 7.127, 9.736], [-4.268, 12.838, 9.729], [-1.434, 7.143, 9.688], [-7.102, 12.826, 9.682], [-1.456, 1.428, 9.741], [-7.11, 7.123, 9.651], [-0.048, 2.701, 9.805], [-5.714, 8.354, 9.813], [0.018, 8.388, 9.831], [-5.665, 14.095, 9.878], [-0.043, 0.162, 9.846], [-5.661, 5.877, 9.808], [-0.014, 5.884, 9.852], [-5.683, 11.553, 9.818], [2.811, 4.288, 10.836], [-2.835, 11.153, 11.679], [-2.843, 4.264, 10.772], [-8.567, 9.969, 10.806], [-1.29, 7.185, 11.656], [-6.947, 12.794, 11.529], [-1.289, 1.499, 11.7], [-6.911, 7.033, 11.703], [1.235, 1.464, 11.509], [-4.41, 7.125, 11.665], [1.215, 7.154, 11.729], [-4.393, 12.695, 11.698], [-5.708, 17.127, 11.76], [0.089, 11.365, 11.642], [-0.046, 5.726, 11.704], [-5.736, 11.331, 11.681], [0.037, 8.591, 11.665], [-5.73, 14.256, 11.785], [-0.047, 2.909, 11.671], [-5.717, 8.521, 11.651], [1.161, 4.324, 11.902], [-4.468, 9.907, 11.811], [1.259, 9.982, 11.865], [-4.45, 15.616, 11.919], [-1.178, 9.997, 11.828], [-6.977, 15.742, 11.915], [-1.278, 4.335, 11.873], [-6.916, 9.892, 11.878], [-2.843, 8.346, 12.143], [2.832, 1.438, 12.559], [-5.082, 19.302, 14.355], [-2.089, 22.006, 13.849], [-7.336, 21.609, 13.919], [-4.448, 24.347, 13.832], [-9.928, 24.112, 13.945], [-7.139, 26.978, 13.899], [-12.463, 26.656, 14.002], [-9.619, 29.515, 13.875], [-14.518, 28.67, 14.604], [-11.615, 31.507, 14.529], [-2.628, 19.763, 14.62], [-5.538, 16.909, 14.524], [-4.696, 21.771, 14.016], [-7.538, 18.938, 13.793], [-7.058, 24.267, 13.985], [-10.062, 21.363, 13.935], [-9.846, 26.925, 13.885], [-12.677, 24.017, 13.852], [-12.058, 29.109, 14.37], [-15.074, 26.407, 13.86], [-3.832, 20.958, 16.329], [-6.75, 18.064, 16.295], [-6.068, 23.16, 16.157], [-8.938, 20.292, 16.113], [-8.446, 25.524, 16.118], [-11.313, 22.658, 16.104], [-10.765, 27.83, 16.211], [-13.627, 24.976, 16.16], [-12.982, 30.058, 16.473], [-15.84, 27.174, 16.436], [-4.171, 18.368, 16.47], [-1.308, 21.255, 16.44], [-6.393, 20.6, 16.2], [-3.515, 23.449, 16.166], [-8.684, 22.895, 16.107], [-5.831, 25.762, 16.144], [-11.063, 25.264, 16.122], [-8.213, 28.126, 16.122], [-13.32, 27.468, 16.329], [-10.404, 30.372, 16.309], [-5.296, 19.51, 18.364], [-2.445, 22.36, 18.364], [-7.576, 21.79, 18.364], [-4.726, 24.64, 18.364], [-9.856, 24.07, 18.364], [-7.006, 26.921, 18.364], [-12.136, 26.351, 18.364], [-9.286, 29.201, 18.364], [-14.417, 28.631, 18.364], [-11.566, 31.481, 18.364], [-2.73, 19.795, 18.364], [-5.581, 16.945, 18.364], [-5.01, 22.075, 18.364], [-7.861, 19.225, 18.364], [-7.291, 24.356, 18.364], [-10.141, 21.505, 18.364], [-9.571, 26.636, 18.364], [-12.421, 23.785, 18.364], [-11.851, 28.916, 18.364], [-14.702, 26.066, 18.364], [-3.87, 20.935, 20.447], [-6.721, 18.085, 20.447], [-6.151, 23.215, 20.447], [-9.001, 20.365, 20.447], [-8.431, 25.496, 20.447], [-11.281, 22.645, 20.447], [-10.711, 27.776, 20.447], [-13.562, 24.926, 20.447], [-12.992, 30.056, 20.447], [-15.842, 27.206, 20.447], [-4.155, 18.37, 20.447], [-1.305, 21.22, 20.447], [-6.436, 20.65, 20.447], [-3.585, 23.5, 20.447], [-8.716, 22.93, 20.447], [-5.866, 25.781, 20.447], [-10.996, 25.211, 20.447], [-8.146, 28.061, 20.447], [-13.276, 27.491, 20.447], [-10.426, 30.341, 20.447]]}, "notes_on_the_results": {"warnings": ["The ceramic's top, from which the height is taken, is at its highest Zn, and 0.60 Å above the bare face's. Of the atoms in its outer 1 Å, 2 of 4 Zn have risen by 0.44 to 0.86 Å, 2 of 8 Al have risen by 0.13 to 0.14 Å, 1 of 4 Zn has sunk by 0.87 Å and 4 of 16 O have sunk by 0.13 to 0.17 Å. The rest have kept their heights within 0.1 Å."]}, "run_times": ["search of a film's placings with PET-MAD (192 atoms): 380 s on 16 vCPUs (AMD EPYC).", "r²SCAN+rVV10 relaxation of a slab in our DFT code (192 atoms): 1,202 s on 60 vCPUs (AMD EPYC).", "r²SCAN+rVV10 relaxation of a slab in our DFT code, 5 runs (80 to 112 atoms): 53 to 669 s each on 16 vCPUs (AMD EPYC, Intel Xeon).", "r²SCAN+rVV10 levels of a slab in our DFT code (192 atoms): 183 s on 60 vCPUs (AMD EPYC)."]}